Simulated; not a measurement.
{"formula": "Sc3ZrZn2", "space_group": "P4/mmm", "property": "relaxed structure and formation energy", "method": {"name": "r²SCAN", "program": "dft", "known_error": "On alloys and other crystals with few anions or none in our tests, it missed measured formation enthalpies by 0.05 eV per atom and volumes by 1.5% on average. Its competing phases and elements may have used any of our builds. Put on one zero, their energies agreed within 0.13 meV per atom in nine of ten, but about one magnetic run in fifty ended in another state."}, "notes": ["A learned potential took the relaxation's first steps, and DFT finished it. No distortion of lower symmetry was looked for, except any that an order of spins or orbitals brings, so the crystal may be unstable against one.", "The hull is built from a list of measured and predicted phases of these elements, in the same method. Most of those were relaxed by a learned potential and then loosely by DFT, which in a few left the potential's cell as it was.", "In our tests the cohesive energies of 22 transition metals missed by 0.4 eV per atom on average, and a compound carries its elements' errors in proportion.", "The states at the Fermi level are averaged over about 0.1 eV.", "A label such as Sc1 counts that element's sites, in the structure's order.", "The formation energy is relative to hcp Sc (ferromagnetic in r²SCAN, unlike the real metal; the moments lower that metal by about 40 meV per Sc atom), ω-Zr (lower in r²SCAN than its usual form) and hcp Zn.", "Our list of phases has no other structure of this formula, so none was compared."], "structure": {"cell": {"a": 3.266, "c": 11.452}, "sites": [["Sc", "1a", 0, 0, 0], ["Sc", "2g", 0, 0, 0.3024], ["Zr", "1d", 0.5, 0.5, 0.5], ["Zn", "2h", 0.5, 0.5, 0.1484]], "relaxed_in": "r²SCAN", "before_relaxation": {"source": "a calculated one from the Alexandria database", "space_group": "P4/mmm", "cell": {"a": 3.287, "c": 11.345}, "sites": [["Sc", "1a", 0, 0, 0], ["Sc", "2g", 0, 0, 0.3062], ["Zr", "1d", 0.5, 0.5, 0.5], ["Zn", "2h", 0.5, 0.5, 0.1503]]}}, "values": {"formation_energy_eV_per_atom": -0.255, "energy_above_hull_meV_per_atom": 31, "cohesive_energy_eV_per_atom": 3.71, "band_gap_eV": 0.0, "states_at_fermi_level_per_eV_per_atom": 0.95, "unenhanced_sommerfeld_coefficient_mJ_per_K2_per_mol_of_atoms": 2.23, "density_g_per_cm3": 4.85, "volume_Å3_per_atom": 20.36, "magnetic_order": "none", "list_of_orders": [{"order": "spins opposed in all of the Zr–Zr pairs at 3.26 Å and none at 11.50 Å (0.2 μB on Zr)", "energy_meV_per_magnetic_atom": -1.3}, {"order": "no moments", "energy_meV_per_magnetic_atom": 0}], "dimensions_of_bonding": 3, "is_polar": false, "nearest_neighbours_Å": {"Sc–Zn": 2.87, "Sc–Zr": 3.23}, "neighbours": {"Sc1": "8 Zn at 2.87 Å and 6 Sc (4 at 3.27 and 2 at 3.46 Å)", "Sc2": "4 Zn at 2.91 Å, 4 Zr at 3.23 Å and 5 Sc (4 at 3.27 and 1 at 3.46 Å)", "Zr": "8 Sc at 3.23 Å and 4 Zr at 3.27 Å [cuboctahedron]", "Zn": "8 Sc (4 at 2.87 and 4 at 2.91 Å) and 4 Zn at 3.27 Å"}, "lowest_mixture_of_other_formulas": [{"formula": "Sc2Zn", "space_group": "Pnma", "share_of_atoms": 0.438, "formation_energy_eV_per_atom": -0.295, "structure_is_from": "OQMD"}, {"formula": "ScZn", "space_group": "Pm-3m", "share_of_atoms": 0.375, "formation_energy_eV_per_atom": -0.407, "structure_is_from": "the Materials Project"}, {"formula": "ScZr8", "space_group": "P6/mmm", "share_of_atoms": 0.188, "formation_energy_eV_per_atom": -0.02, "structure_is_by_analogy": true}], "energy_above_that_mixture_meV_per_atom": 31}, "notes_on_the_results": {"notes": ["No state is clearly lower than this one, of those found from nine collinear starts. The list's distances and energies, per Zr, are from rougher runs with fewer k-points, on the structure relaxed from parallel spins. With the two compared states relaxed and with the full k-points, the lowest of them lies 1.2 meV per Zr below this state, which is too little to count."]}, "run_times": {"relaxation_and_ground_state": ["The learned potential PET-MAD, first guess at the structure, which DFT may not use (6 atoms): 11 s on 4 vCPUs (AMD EPYC).", "r²SCAN single point, 17 runs: from 7 s (6 atoms, 392 k-points, light settings) to 26 s (12 atoms, 200 k-points, spin-polarised, light settings) on 4 vCPUs (AMD EPYC), summing to 4.2 min.", "r²SCAN single point, 5 runs (12 atoms, spin-polarised): from 11 s (196 k-points, light settings) to 27 s (384 k-points) on 16 vCPUs (AMD EPYC), summing to 83 s.", "r²SCAN relaxation, 5 runs: from 11 s (6 atoms, 324 k-points, spin-polarised, 5 steps) to 32 s (12 atoms, 384 k-points, spin-polarised, 4 steps) on 16 vCPUs (AMD EPYC), summing to 77 s.", "r²SCAN single point with band energies (6 atoms, 392 k-points, bands at 164 k-points): 18 s on 4 vCPUs (AMD EPYC).", "Together these used 61 vCPU-minutes."]}}